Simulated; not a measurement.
{"formula": "Mg2MnB6", "space_group": "Pbam", "property": "relaxed structure and formation energy", "method": {"name": "r²SCAN", "program": "dft", "known_error": "On magnetic metals in our tests, it missed measured formation enthalpies by 0.08 eV per atom and volumes by 2% on average. Its competing phases and elements may have used any of our builds. Put on one zero, their energies agreed within 0.13 meV per atom in nine of ten, but about one magnetic run in fifty ended in another state."}, "notes": ["A learned potential took the relaxation's first steps, and DFT finished it. No distortion of lower symmetry was looked for, except any that an order of spins or orbitals brings, so the crystal may be unstable against one.", "The hull is built from a list of measured and predicted phases of these elements, in the same method. Most of those were relaxed by a learned potential and then loosely by DFT, which in a few left the potential's cell as it was.", "In our tests the cohesive energies of 22 transition metals missed by 0.4 eV per atom on average, and a compound carries its elements' errors in proportion.", "The states at the Fermi level are averaged over about 0.1 eV.", "A label such as Mg1 counts that element's sites, in the structure's order.", "Our list of phases has no other structure of this formula, so none was compared.", "r²SCAN can give a metal moments that are too large, or that the real one lacks, and can choose the wrong order."], "values": {"formation_energy_eV_per_atom": -0.269, "energy_above_hull_meV_per_atom": 0, "cohesive_energy_eV_per_atom": 5.13, "band_gap_eV": 0.0, "states_at_fermi_level_per_eV_per_atom": 0.09, "unenhanced_sommerfeld_coefficient_mJ_per_K2_per_mol_of_atoms": 0.22, "density_g_per_cm3": 3.47, "volume_Å3_per_atom": 8.96, "magnetic_order": "antiferromagnetic", "kind_of_order_is_decided_in_this_method": true, "net_moment_μB_per_formula_unit": 0.0, "dimensions_of_bonding": 3, "is_polar": false, "nearest_neighbours_Å": {"B–B": 1.71, "Mn–B": 2.2, "Mg–B": 2.4}, "neighbours": {"Mg1": "12 B at 2.40 to 2.44 Å and 2 Mn at 2.73 and 2.74 Å", "Mg2": "14 B at 2.56 to 2.70 Å", "Mn": "10 B at 2.20 to 2.24 Å and 2 Mg at 2.73 and 2.74 Å", "B1, B2, B4 and B5": "3 B at 1.71 to 1.79 Å, 2 Mn at 2.20 to 2.24 Å and 4 Mg at 2.40 to 2.63 Å", "B3": "3 B (1 at 1.75, 1 at 1.77 and 1 at 1.78 Å) and 6 Mg (2 at 2.40, 2 at 2.41 and 2 at 2.70 Å)", "B6": "3 B (2 at 1.77 and 1 at 1.79 Å), 2 Mn at 2.23 Å and 4 Mg (2 at 2.41 and 2 at 2.56 Å)"}, "shortest_distances_of_other_pairs_Å": {"Mg–Mg": 3.02, "Mn–Mn": 3.29}, "lowest_mixture_of_other_formulas": [{"formula": "MgMnB4", "space_group": "Pbam", "share_of_atoms": 0.667, "formation_energy_eV_per_atom": -0.295, "structure_is_from": "OQMD"}, {"formula": "MgB2", "space_group": "P6/mmm", "share_of_atoms": 0.333, "formation_energy_eV_per_atom": -0.182, "structure_is_from": "the Materials Project"}], "energy_above_that_mixture_meV_per_atom": -12}, "structure": {"cell": {"a": 8.849, "b": 11.067, "c": 3.292}, "sites": [["Mg", "4g", 0.0559, 0.1288, 0], ["Mg", "4g", 0.1754, 0.4142, 0], ["Mn", "4g", 0.1421, 0.681, 0], ["B", "4h", 0.0186, 0.2886, 0.5], ["B", "4h", 0.0551, 0.5652, 0.5], ["B", "4h", 0.095, 0.9741, 0.5], ["B", "4h", 0.1306, 0.8186, 0.5], ["B", "4h", 0.2046, 0.2383, 0.5], ["B", "4h", 0.2455, 0.0795, 0.5]], "relaxed_in": "r²SCAN", "before_relaxation": {"source": "a calculated one from the Open Quantum Materials Database", "space_group": "Pbam", "cell": {"a": 8.853, "b": 11.04, "c": 3.277}, "sites": [["Mg", "4g", 0.0563, 0.1305, 0], ["Mg", "4g", 0.1732, 0.414, 0], ["Mn", "4g", 0.1425, 0.6807, 0], ["B", "4h", 0.0184, 0.2888, 0.5], ["B", "4h", 0.0555, 0.565, 0.5], ["B", "4h", 0.0946, 0.9742, 0.5], ["B", "4h", 0.1309, 0.8186, 0.5], ["B", "4h", 0.2042, 0.2385, 0.5], ["B", "4h", 0.2452, 0.0796, 0.5]]}}, "notes_on_the_results": {"notes": ["The formation energy is relative to hcp Mg, antiferromagnetic δ-Mn (lower in r²SCAN than its usual form) and α-rhombohedral B.", "The relaxed crystal is itself among the listed phases, one from OQMD."]}, "run_times": {"relaxation_and_ground_state": ["The learned potential PET-OMat, first guess at the structure, which DFT may not use (36 atoms): 17 s on 4 vCPUs (AMD EPYC).", "r²SCAN single point (36 atoms, 36 k-points, spin-polarised): 26 s on 4 vCPUs (AMD EPYC).", "r²SCAN single point, 23 runs: from 8 s (36 atoms, 144 k-points, light settings) to 37 s (72 atoms, 81 k-points, spin-polarised, light settings) on 16 vCPUs (AMD EPYC), summing to 9.2 min.", "r²SCAN relaxation, 3 runs (36 atoms, spin-polarised): from 35 s (144 k-points, 6 steps) to 47 s (144 k-points, 5 steps) on 16 vCPUs (AMD EPYC), summing to 2.1 min.", "r²SCAN single point with band energies (36 atoms, 264 k-points, bands at 156 k-points, spin-polarised): 74 s on 16 vCPUs (AMD EPYC).", "Together these used 3.4 vCPU-hours."]}}